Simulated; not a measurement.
{"formula": "MgOsF6", "space_group": "R-3", "property": "orbital make-up of the electronic states", "method": {"name": "r²SCAN, with Löwdin's projections of the states", "program": "our DFT code", "known_error": "In our tests on 61 crystals, our DFT code and VASP agreed within 0.05 eV on a centre and 1 point on a share nine times in ten, but another choice of orbitals often changes a share by 10 to 60% of itself, and typically moves a centre by 0.1 eV, or by 0.3 for an early metal's d and 0.7 for a metal's p."}, "notes": ["Our DFT code projects the states on free atoms' orbitals, made orthogonal by Löwdin's method, and our own script averages over energy, so counts and shares are approximate.", "A shell's centre is the mean energy of the middle 80% of its filled states, over all its element's atoms, and its marks are the means around their 10% and 90% points. Its count includes its share of the bonds, so a formally empty shell has one too.", "What a shell has below the lowest energy that is counted, as in the 2s bands of N, O and F, is left out, so its count can be short.", "Energies are from the valence-band top, and states are counted down to −12 eV. A shell may have gaps between its marks, so its centre is a mean and needn't be a level. Weight in a distant band can pull a mark far out, and the centre too.", "The shares of the highest filled and the lowest empty state are means over any states that are degenerate with them. Those within 0.3 eV can differ, since a flatter band nearby can outweigh that state.", "The rest of the states lies in shells that aren't named, such as most elements' outer s, or in no orbital, as between the atoms. Most metals' empty p shells aren't projected on, so their neighbours' counts and shares take in part of that weight.", "These states are calculated without spin–orbit coupling, which would split Os 5d.", "The remaining notes are on the crystal's structure and ground state.", "The magnetic orders were compared without spin–orbit coupling, which is strong on Os, and can change which is lowest.", "r²SCAN can choose the wrong magnetic order, or give one to a crystal that really has none."], "caution": "The crystal's structure or ground state is in some doubt; see the notes after the results.", "values": {"filled_shells": {"Os 5d": {"electrons_per_atom": 5.4, "centre_eV": -4.06, "lower_mark_eV": -8.4, "upper_mark_eV": -0.2}, "F 2p": {"electrons_per_atom": 5.6, "centre_eV": -5.9, "lower_mark_eV": -8.1, "upper_mark_eV": -4.4}}, "shares_within_0.3_eV_of_the_valence_band_top_percent": {"Os 5d": 75, "F 2p": 23, "the rest": 1}, "shares_within_0.3_eV_of_the_conduction_band_bottom_percent": {"Os 5d": 78, "F 2p": 21, "the rest": 2}, "shares_of_the_highest_filled_state_percent": {"Os 5d": 74, "F 2p": 25, "the rest": 1}, "shares_of_the_lowest_empty_state_percent": {"Os 5d": 78, "F 2p": 19, "the rest": 3}, "other_spins_edge_below_the_valence_band_top_eV": 0.63, "other_spins_edge_above_the_conduction_band_bottom_eV": 2.16, "top_and_bottom_have_opposite_spins": false}, "structure": {"cell": {"a": 5.058, "c": 13.794}, "sites": [["Mg", "3a", 0, 0, 0], ["Os", "3b", 0, 0, 0.5], ["F", "18f", 0.0051, 0.3766, 0.2499]], "relaxed_in": "r²SCAN", "starting_structure": "a calculated one, made by putting other elements into a structure from the Materials Project or the Crystallography Open Database and relaxing it with the learned potential PET-OMat"}, "ground_state": {"method": "r²SCAN", "program": "our DFT code", "energy_above_hull_meV_per_atom": 0, "magnetic_order": "ferromagnetic", "kind_of_order_is_decided_in_this_method": false}, "notes_on_the_results": {"notes": ["The remaining notes are on the crystal's structure and ground state.", "The magnetic order is undecided, since the lowest states are too close to rank with confidence.", "A distortion to a lower symmetry strains the crystal by up to 1.2% and shifts atoms by up to 0.03 Å, which is averaged out in the structure that is given.", "Without a U, the gap in r²SCAN of a compound with moments on an open d shell can be several times too narrow.", "By the formula's charges, its Os has four 5d electrons, and in an octahedron spin–orbit coupling usually leaves such an ion with no moment (J = 0). So the real crystal may well have no moments on Os, and no order of them. In our tests K₂OsBr₆ and Ba₂YIrO₆ kept their moments even with the coupling, though both are really non-magnetic (Warzanowski et al., doi:10.1103/PhysRevB.108.125120, 2023; and Hammerath et al., arXiv:1707.06027, 2017)."]}, "run_times": {"this_property": ["Our DFT code, r²SCAN single point with density of states (8 atoms, 7×7×7 k-mesh, 2,028-point k-mesh for the density of states, spin-polarised): 88 s on 16 vCPUs (Intel Xeon)."]}}